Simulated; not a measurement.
{"formula": "Au4Bi3Sb", "space_group": "Pm-3m", "property": "electric field gradients and quadrupole couplings", "method": {"name": "r²SCAN+rVV10", "program": "dft", "known_error": "These runs use's own PAW data, which differ from the ground state's."}, "notes": ["Spin–orbit coupling is left out, which can move the gradients at and beside Au, Bi and Sb. In our tests it moved some heavy elements' by next to nothing, and Bi's in Bi₂Se₃ by over half."], "values": {"sites": {"Au1": {"Vzz_1e21_V_per_m2": 0.0}, "Au2": {"Vzz_1e21_V_per_m2": -3.09, "asymmetry": 0.0, "isotope": "197Au", "quadrupole_coupling_size_MHz": 40.9, "highest_NQR_line_MHz": 20.4}, "Bi": {"Vzz_1e21_V_per_m2": 2.22, "asymmetry": 0.0, "Vzz_axis": "along ⟨100⟩ (towards a neighbouring Au)", "isotope": "209Bi", "quadrupole_coupling_size_MHz": 22.6, "highest_NQR_line_MHz": 3.77}, "Sb": {"Vzz_1e21_V_per_m2": 0.0}}}, "structure": {"cell": {"a": 5.807}, "sites": [["Au", "1a", 0, 0, 0], ["Au", "3c", 0, 0.5, 0.5], ["Bi", "3d", 0.5, 0, 0], ["Sb", "1b", 0.5, 0.5, 0.5]], "relaxed_in": "r²SCAN+rVV10", "starting_structure": "a calculated one from the Alexandria database"}, "ground_state": {"method": "r²SCAN+rVV10", "program": "dft", "energy_above_hull_meV_per_atom": 44, "magnetic_order": "none"}, "notes_on_the_results": {"notes": ["The gradients are for atoms at rest. Vzz is the tensor's principal value of largest size. A coupling is the size of eQVzz/h, for the isotope's tabulated quadrupole moment Q (Stone, IAEA, INDC(NDS)-0833, 2021, and for Bi arXiv:2503.19488). A site's number counts its element's sites in the structure's order.", "Among the atoms of Bi, Vzz lies along 3 different directions.", "By Löwdin's projections in the DFT code, Bi's p orbital along the axis of Vzz holds 1.09 electrons, and the two across it 1.10 each on average. These counts move charge from anions to cations, so they compare only between sites with like neighbours, and to about 0.03 electron. In our tests an imbalance of under 0.2 electron followed the gradient poorly.", "The gradient at Au2 is less sure than the known error says. Those of linear gold(I) were 11 to 38% too small, and those of square-planar gold(III) up to 1.9 mm/s off, most of all where the measured one is near zero.", "At Au2, a coarser mesh of k-points may change the gradient by up to a quarter, or by 0.04 × 10²¹ V/m² where it is small."]}, "run_times": {"this_property": ["r²SCAN+rVV10 single point with electric field gradients (8 atoms, 2,048 k-points): 42 s on 4 vCPUs (Intel Xeon).", "r²SCAN+rVV10 single point with electric field gradients on a coarser k-mesh as a check (8 atoms, 11×11×11 k-mesh): 20 s on 4 vCPUs (Intel Xeon).", "r²SCAN+rVV10 single point (8 atoms, 500 k-points): 17 s on 4 vCPUs (AMD EPYC).", "Together these used 5.3 vCPU-minutes."]}}